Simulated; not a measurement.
{"material": "amorphous SiO₂/largely crystalline HfO₂ with an oxide layer of Ce", "family": "dipole layers between amorphous silica and largely crystalline hafnia", "design": {"dopant": "Ce", "codopant": null, "share": 50}, "added_cations_1e14_per_cm2": {"Ce": 7.26}, "method": "Learned potentials made this structure. NEP89 quenched the two films, and PET-MAD relaxed them, and then, with every mass set to 25 u, melted the middle of the stack at 5000 K, held it at 3200 K for 4.5 ps, cooled it to 1400 K in 9 ps and then to 100 K, and relaxed it. r²SCAN at 500 eV (PAW, Γ point, dipole correction) then relaxed it for up to 12 steps, towards 0.12 eV/Å. Atoms tagged 0 stayed where the potentials put them, and those tagged 2 moved as one body. The undoped stacks' and crystalline oxides' values were calculated beforehand in the DFT code, with the same PAW files. A threshold shift is the vacuum step of a blank, which is the same stack with a layer of HfO₂, less this stack's.", "check_against_measurements": "This method missed its check: for six elements, differences between mean shifts were 0.32 V off, where 0.25 was allowed and predicting no change gives 0.44. That supports a large change's direction, and not its size. The other quantities are unchecked. No measured shift was compared for Ce.", "limits": "There is no silicon channel, gate metal or fixed charge, and the layer was put at the interface by hand. The potentials have no explicit long-range electrostatics. PET-MAD's energies favour large dipoles more than r²SCAN's do, so it probably exaggerates differences between layers. The slab's free faces can set its gap. The melt's height is fixed by an assumed volume for each oxide, which the added thickness mostly repeats.", "note": "This is one small glass. Its step scatters from glass to glass by 0.6 to 1.2 V, depending on the layer, so only the mean of many is a prediction. A state's shares are as the DFT code divides it among the atoms, and another division would give other shares.", "zero_of_the_shifts": "The blank only adds HfO₂ to HfO₂, which should shift nothing, yet its vacuum step lies 0.26 ± 0.05 V from that of the stack with no layer, for an unknown cause. So the zero of these shifts is unsure by about that much, and those from the blank were mostly more negative than the measured ones.", "threshold_shift_of_all_cells_V": {"mean": -0.481, "standard_error": 0.057, "cells": 124, "mean_from_the_stack_with_no_layer": -0.22}, "r2SCAN": {"vacuum_step_hafnia_less_silica_eV": -1.388, "slab_gap_eV": 1.388, "highest_filled_state_shares": {"Si": 0.0, "O": 0.95, "Hf": 0.04, "Ce": 0.01}, "lowest_empty_state_shares": {"Si": 0.0, "O": 0.04, "Hf": 0.0, "Ce": 0.96}, "threshold_shift_V": -0.524, "largest_force_left_eV_per_angstrom": 1.286, "dopants": {"Ce": {"effective_coordination_number": 5.53, "oxygen_bond_angstrom": 2.252, "share_of_its_oxygens_on_Si": 0.37, "share_of_its_oxygens_on_Hf": 0.63}}, "Si_O_Si_bridges": 42, "oxygens_on_one_Si": 13, "O_O_bonds": 0}, "structure_from_the_learned_potentials": {"cell_angstrom": [10.5, 10.5, 29.0], "elements": "Si Si O O O O Si Si O Si Si Si O O Si O O O O O Si Si Si O Si Si O O Si Si O Si O O O O O Si Si O O O O O O O O O O O Si O Si O O O Si O O O Si O O O O O O O O Si Si O O O O O O O O Hf Hf O Hf Hf O O Hf O O Hf Hf O O O Hf O O O O O O O Hf O O Hf Hf Hf Hf O O Hf Hf O O O Hf Hf O O O O O O Hf O O Hf Hf O O O O Hf O O Hf O O O Hf O Hf O O O Ce Ce Ce O Ce Ce Ce O O O O O O O O Ce O O O Ce O O", "tags": "010100010111011111010101011000001110111100011011101101011010000110011010122222112222222112211212121211111112222112212221112122121212211111221111111111111111111111111111", "positions_angstrom": [[0.085, 1.847, 6.108], [1.018, 8.126, 9.131], [5.733, 1.923, 8.771], [1.802, 7.097, 13.53], [9.48, 2.924, 5.477], [9.494, 8.159, 6.048], [8.336, 3.964, 6.104], [9.653, 9.596, 14.786], [6.788, 7.422, 5.818], [3.16, 3.74, 11.097], [6.919, 2.074, 9.856], [0.725, 10.026, 11.655], [6.843, 3.628, 5.529], [3.969, 7.297, 12.319], [5.075, 7.51, 11.089], [2.736, 5.292, 11.423], [5.768, 6.066, 10.847], [9.91, 7.986, 14.579], [8.656, 5.58, 6.0], [3.412, 9.815, 15.786], [0.212, 9.227, 6.399], [0.262, 2.559, 11.194], [4.4, 2.756, 8.376], [1.816, 2.904, 11.348], [8.275, 7.118, 6.48], [8.762, 7.236, 9.584], [1.157, 8.984, 10.477], [4.267, 8.167, 5.037], [3.259, 9.254, 5.787], [3.869, 7.798, 8.155], [1.657, 8.867, 5.676], [5.261, 3.991, 5.79], [0.443, 0.014, 14.92], [8.296, 5.883, 10.344], [5.486, 0.528, 13.49], [4.216, 2.88, 5.165], [5.845, 8.741, 11.813], [7.394, 5.144, 13.934], [7.037, 5.067, 10.907], [3.598, 3.48, 9.56], [1.594, 2.156, 5.559], [10.28, 0.24, 5.912], [2.362, 7.375, 8.583], [4.616, 7.977, 9.596], [0.211, 0.949, 10.996], [8.092, 7.309, 8.1], [8.294, 1.606, 9.122], [4.386, 3.239, 12.015], [6.889, 3.677, 10.138], [3.715, 9.208, 7.358], [10.14, 3.928, 13.916], [8.327, 8.555, 10.411], [5.203, 6.975, 5.716], [10.365, 5.504, 13.527], [8.313, 3.641, 7.684], [7.484, 6.739, 14.047], [0.449, 6.751, 14.404], [0.012, 2.103, 7.71], [10.361, 7.026, 9.372], [4.516, 6.73, 7.156], [3.172, 1.799, 5.836], [5.078, 5.465, 5.09], [3.427, 1.845, 7.447], [0.775, 6.254, 15.919], [10.054, 3.315, 9.921], [3.462, 0.288, 5.28], [4.916, 3.97, 7.403], [6.211, 9.419, 16.167], [6.872, 1.156, 11.171], [9.313, 2.744, 8.578], [2.937, 6.102, 12.833], [0.502, 9.185, 8.018], [0.033, 0.21, 19.441], [4.41, 4.187, 22.15], [1.933, 2.431, 23.908], [4.742, 5.936, 23.962], [9.992, 2.429, 23.963], [1.934, 5.934, 23.909], [6.432, 2.157, 15.55], [1.903, 7.619, 19.858], [3.299, 9.433, 22.435], [7.182, 9.435, 23.907], [5.887, 7.682, 23.537], [0.636, 4.179, 23.538], [4.41, 0.684, 22.151], [1.882, 7.684, 21.949], [0.635, 7.68, 23.536], [3.179, 4.234, 18.366], [8.238, 7.719, 18.28], [0.638, 0.68, 23.538], [8.55, 9.432, 22.435], [0.63, 5.916, 20.018], [3.14, 1.453, 14.018], [9.662, 0.681, 22.15], [7.415, 3.779, 16.466], [7.132, 7.68, 21.95], [8.198, 10.256, 14.355], [1.933, 9.432, 23.908], [8.414, 3.965, 18.405], [7.184, 5.935, 23.909], [8.215, 0.594, 18.304], [7.213, 4.609, 12.44], [6.991, 4.13, 19.849], [5.799, 0.948, 17.863], [5.864, 4.072, 17.935], [4.394, 5.954, 18.469], [1.727, 4.196, 19.829], [3.299, 5.936, 22.435], [5.885, 0.682, 23.537], [4.741, 9.433, 23.962], [7.18, 2.432, 23.907], [7.43, 0.611, 16.291], [9.425, 9.388, 18.527], [9.993, 5.93, 23.96], [1.882, 4.183, 21.952], [8.74, 2.242, 16.594], [8.549, 2.43, 22.436], [8.55, 5.931, 22.435], [4.739, 2.436, 23.963], [8.275, 9.35, 20.285], [5.75, 2.438, 19.954], [9.921, 9.595, 12.54], [9.66, 4.178, 22.151], [8.297, 2.329, 20.295], [3.3, 2.435, 22.435], [7.132, 0.682, 21.951], [3.134, 2.483, 20.216], [5.884, 4.184, 23.539], [9.718, 2.273, 18.555], [7.13, 4.184, 21.952], [5.808, 5.849, 19.97], [1.882, 0.685, 21.95], [9.661, 7.682, 22.148], [6.887, 7.634, 19.806], [5.767, 9.416, 19.701], [3.131, 5.938, 20.284], [6.842, 0.688, 19.82], [5.793, 7.403, 17.913], [4.411, 7.685, 22.148], [9.992, 9.43, 23.962], [1.855, 0.85, 19.813], [3.204, 0.768, 18.229], [4.39, 2.482, 18.344], [2.688, 9.488, 20.294], [0.4, 8.039, 18.587], [0.85, 1.602, 17.546], [9.75, 5.923, 18.321], [4.824, 2.724, 14.027], [3.917, 9.82, 13.496], [0.497, 4.184, 18.089], [7.713, 9.886, 11.989], [4.472, 9.433, 17.679], [2.398, 4.706, 16.063], [8.59, 4.101, 14.539], [8.213, 5.718, 16.577], [10.011, 3.038, 12.563], [8.299, 5.921, 20.249], [3.306, 4.989, 13.956], [3.231, 7.641, 18.37], [0.765, 3.38, 14.936], [3.938, 5.899, 16.495], [7.304, 7.557, 16.08], [2.119, 10.096, 12.48], [3.685, 2.756, 16.279], [0.58, 2.567, 20.093], [1.961, 1.172, 15.852], [6.209, 4.641, 14.925], [9.063, 9.492, 16.448]]}, "structure_after_r2SCAN": {"cell_angstrom": [10.5, 10.5, 29.0], "elements": "Si Si O O O O Si Si O Si Si Si O O Si O O O O O Si Si Si O Si Si O O Si Si O Si O O O O O Si Si O O O O O O O O O O O Si O Si O O O Si O O O Si O O O O O O O O Si Si O O O O O O O O Hf Hf O Hf Hf O O Hf O O Hf Hf O O O Hf O O O O O O O Hf O O Hf Hf Hf Hf O O Hf Hf O O O Hf Hf O O O O O O Hf O O Hf Hf O O O O Hf O O Hf O O O Hf O Hf O O O Ce Ce Ce O Ce Ce Ce O O O O O O O O Ce O O O Ce O O", "tags": "010100010111011111010101011000001110111100011011101101011010000110011010122222112222222112211212121211111112222112212221112122121212211111221111111111111111111111111111", "positions_angstrom": [[0.085, 1.847, 6.108], [1.014, 8.103, 9.103], [5.733, 1.923, 8.771], [1.898, 7.085, 13.463], [9.48, 2.924, 5.477], [9.494, 8.159, 6.048], [8.336, 3.964, 6.104], [9.972, 9.494, 14.439], [6.788, 7.422, 5.818], [3.185, 3.655, 11.117], [6.939, 2.081, 9.81], [0.889, 9.969, 11.652], [6.843, 3.628, 5.529], [3.997, 7.257, 12.227], [5.118, 7.444, 11.031], [2.732, 5.211, 11.396], [5.777, 5.99, 10.818], [10.046, 7.827, 14.532], [8.656, 5.58, 6.0], [3.566, 9.684, 15.771], [0.212, 9.227, 6.399], [0.305, 2.444, 11.178], [4.4, 2.756, 8.376], [1.861, 2.775, 11.34], [8.275, 7.118, 6.48], [8.789, 7.251, 9.571], [1.161, 8.887, 10.487], [4.267, 8.167, 5.037], [3.259, 9.254, 5.787], [3.869, 7.798, 8.155], [1.657, 8.867, 5.676], [5.261, 3.991, 5.79], [0.774, -0.159, 14.902], [8.32, 5.913, 10.35], [5.718, 0.312, 13.435], [4.216, 2.88, 5.165], [5.931, 8.631, 11.773], [7.53, 5.084, 13.863], [7.087, 5.044, 10.871], [3.616, 3.458, 9.574], [1.594, 2.156, 5.559], [10.28, 0.24, 5.912], [2.362, 7.375, 8.583], [4.654, 7.968, 9.571], [0.226, 0.828, 11.007], [8.092, 7.309, 8.1], [8.298, 1.577, 9.08], [4.415, 3.164, 12.04], [6.949, 3.68, 10.065], [3.715, 9.208, 7.358], [10.322, 3.788, 13.88], [8.423, 8.575, 10.444], [5.203, 6.975, 5.716], [10.598, 5.341, 13.413], [8.313, 3.641, 7.684], [7.603, 6.677, 13.96], [0.594, 6.599, 14.329], [0.012, 2.103, 7.71], [10.374, 6.985, 9.319], [4.516, 6.73, 7.156], [3.172, 1.799, 5.836], [5.078, 5.465, 5.09], [3.427, 1.845, 7.447], [0.941, 6.039, 15.806], [10.063, 3.233, 9.952], [3.462, 0.288, 5.28], [4.916, 3.97, 7.403], [6.464, 9.366, 16.071], [6.898, 1.213, 11.164], [9.313, 2.744, 8.578], [2.994, 6.061, 12.758], [0.502, 9.185, 8.018], [0.913, -1.0, 19.77], [4.851, 4.098, 21.953], [2.374, 2.343, 23.711], [5.183, 5.848, 23.765], [10.433, 2.34, 23.766], [2.374, 5.845, 23.712], [6.745, 2.031, 15.398], [2.151, 7.661, 19.652], [3.74, 9.345, 22.238], [7.623, 9.346, 23.71], [6.328, 7.594, 23.34], [1.076, 4.09, 23.341], [4.85, 0.596, 21.954], [2.323, 7.595, 21.752], [1.076, 7.591, 23.339], [3.51, 4.139, 18.253], [8.697, 7.716, 18.104], [1.079, 0.591, 23.341], [8.991, 9.344, 22.238], [1.025, 5.792, 19.714], [3.362, 1.215, 14.065], [10.103, 0.592, 21.953], [7.654, 3.685, 16.342], [7.573, 7.591, 21.752], [8.453, 10.184, 14.218], [2.374, 9.343, 23.711], [8.708, 3.918, 18.202], [7.625, 5.846, 23.712], [8.627, 0.458, 18.214], [7.309, 4.536, 12.384], [7.334, 4.094, 19.69], [6.151, 0.877, 17.772], [6.136, 3.991, 17.806], [4.711, 5.898, 18.362], [2.063, 4.025, 19.669], [3.739, 5.847, 22.238], [6.326, 0.594, 23.34], [5.182, 9.344, 23.765], [7.621, 2.343, 23.71], [7.772, 0.478, 16.189], [10.01, 9.328, 18.38], [10.434, 5.842, 23.763], [2.323, 4.094, 21.755], [9.046, 2.148, 16.464], [8.99, 2.341, 22.239], [8.99, 5.842, 22.238], [5.18, 2.347, 23.766], [8.754, 9.29, 20.12], [6.146, 2.376, 19.834], [10.24, 9.505, 12.719], [10.101, 4.09, 21.954], [8.725, 2.294, 20.086], [3.74, 2.346, 22.238], [7.573, 0.593, 21.754], [3.506, 2.336, 20.056], [6.325, 4.095, 23.342], [9.98, 2.246, 18.38], [7.57, 4.096, 21.755], [6.193, 5.79, 19.823], [2.323, 0.596, 21.753], [10.101, 7.593, 21.951], [7.355, 7.555, 19.632], [6.241, 9.327, 19.546], [3.482, 5.905, 20.105], [7.237, 0.594, 19.674], [6.159, 7.341, 17.804], [4.852, 7.596, 21.951], [10.433, 9.342, 23.765], [2.142, 0.556, 19.658], [3.441, 0.73, 18.04], [4.724, 2.4, 18.274], [3.415, 9.403, 20.077], [0.792, 7.763, 18.073], [0.85, 0.692, 17.814], [10.121, 5.848, 18.041], [5.09, 2.504, 13.968], [4.001, 9.647, 13.519], [0.857, 3.869, 17.89], [7.648, 9.915, 11.985], [4.801, 9.339, 17.702], [2.7, 4.586, 15.955], [8.764, 4.056, 14.458], [8.419, 5.66, 16.441], [10.072, 2.868, 12.568], [8.712, 5.846, 20.04], [3.43, 5.0, 13.887], [3.548, 7.596, 18.193], [0.944, 3.213, 14.883], [4.212, 5.815, 16.398], [7.656, 7.566, 15.985], [2.363, 10.098, 12.305], [3.942, 2.632, 16.159], [0.934, 2.262, 19.872], [2.22, 0.972, 15.925], [6.376, 4.504, 14.843], [9.314, 9.423, 16.272]]}, "run_times": ["melt and quench of 2 cells with the learned potential PET-MAD, 64 runs (168 atoms): 2,114 to 5,692 s each on 4 vCPUs (AMD EPYC, Intel Xeon).", "r²SCAN relaxation, 128 runs (168 atoms): 595 to 18,327 s each on 16 vCPUs (AMD EPYC, Intel Xeon).", "HSE06 single point, 4 runs (168 atoms): 548 to 1,435 s each on 16 vCPUs (AMD EPYC, Intel Xeon)."]}